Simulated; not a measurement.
{"formula": "AgGaSiSe4", "space_group": "I-4", "property": "point defect", "of": {"defect": "Si vacancy"}, "method": {"name": "HSE06 supercell at one k-point, with the atoms held where r²SCAN+rVV10 left them after a search in PBEsol, and corrected for its size", "program": "VASP 6.6.1, with our DFT code for the band gap and the permittivities, and pydefect 0.10.1 for the correction"}, "notes": ["Charges from +4 to −4 were calculated, in a supercell of 56 atoms whose images lie 11.5 Å apart. There, at one mean-value k-point, away from Γ, VASP relaxed 57 defect structures with PBEsol, and then, with r²SCAN+rVV10, the best at each charge that the defect held. A relaxation stops, often at its first step in the second functional, once it is predicted to gain under 4 meV more in the first or 8 meV in the second, and that gain is counted. One that runs out of steps may have up to 50 meV left. The size correction (after Kumagai and Oba) uses a static permittivity of 9.3 to 10.0 by axis.", "Each charge's spin was chosen at a k-point that splits degenerate levels, and in PBEsol unless another came close there, so a higher one may be the true one.", "The remaining notes are on the crystal's structure and ground state.", "r²SCAN+rVV10 puts Cu's and Ag's filled d levels too high, so such a compound's gap is typically 0.6 to 1.1 eV too narrow, and can close."], "caution": "Some of these results are doubtful; see the notes after them.", "values": {"host_band_gap_eV": 2.64, "stable_charges": [2, 0, -1, -2, -3, -4], "further_charges_may_be_stable": true, "transition_levels": [{"charges": "+2/0", "above_valence_band_eV": 0.79, "below_conduction_band_eV": 1.86}, {"charges": "0/-1", "above_valence_band_eV": 1.48, "below_conduction_band_eV": 1.17}, {"charges": "-1/-2", "above_valence_band_eV": 1.89, "below_conduction_band_eV": 0.75}, {"charges": "-2/-3", "above_valence_band_eV": 2.01, "below_conduction_band_eV": 0.64}, {"charges": "-3/-4", "above_valence_band_eV": 2.47, "below_conduction_band_eV": 0.17}]}, "structure": {"cell": {"a": 5.749, "c": 10.253}, "sites": [["Ag", "2a", 0, 0, 0], ["Ga", "2c", 0, 0.5, 0.25], ["Si", "2b", 0, 0, 0.5], ["Se", "8g", 0.2146, 0.2336, 0.6346]], "relaxed_in": "r²SCAN+rVV10", "starting_structure": "a guess, made by putting other elements into a structure that a learned potential had relaxed, and scaling its cell"}, "ground_state": {"method": "r²SCAN+rVV10", "program": "our DFT code", "energy_above_hull_meV_per_atom": 0, "magnetic_order": "none"}, "notes_on_the_results": {"notes": ["VASP then ran HSE06 on eight of the defect's structures and on the perfect cell, with the atoms held. Those are the states that were stable in r²SCAN or might become so, and the hybrid hasn't tested any other charge. The valence-band top is the perfect cell's highest level, moved by r²SCAN's step from its k-point to the true top, and the gap of 2.6 eV is HSE06's by our DFT code.", "As the Fermi level rises through the gap, the defect's charge goes from +2 to 0, then −1, then −2, then −3, then −4. (+2/0) lies 0.79 eV above the valence-band top and 1.86 eV below the conduction-band bottom. It takes more than one electron at once, but there the charge +1 lies 0.03 eV higher, so near that a negative U isn't shown. (0/−1) lies 1.48 eV above the valence-band top and 1.17 eV below the conduction-band bottom. (−1/−2) lies 1.89 eV above the valence-band top and 0.75 eV below the conduction-band bottom. (−2/−3) lies 2.01 eV above the valence-band top and 0.64 eV below the conduction-band bottom. (−3/−4) lies 2.47 eV above the valence-band top and 0.17 eV below the conduction-band bottom.", "Counting from the valence-band top, the study from r²SCAN+rVV10's energies, in the same gap, has (+2/+1) at 0.76 eV; (+1/0) at 0.79 eV; (0/−1) at 1.21 eV; (−1/−2) at 1.58 eV; (−2/−3) at 2.00 eV; (−3/−4) at 2.45 eV.", "At a charge of −4, its 4 nearest Se (at first 2.29 Å away) move about 0.15 Å inwards. At a charge of −3, with one unpaired electron and 76% of the atoms' spin on two Se, its 4 nearest Se (at first 2.29 Å away) move by up to 0.4 Å inwards. At a charge of −2, with two unpaired electrons and 81% of the atoms' spin on four Se, its 4 nearest Se (at first 2.29 Å away) move by 0.1 to 0.4 Å inwards. At a charge of −1, with one unpaired electron and 76% of the atoms' spin on two Se, its 4 nearest Se (at first 2.29 Å away) move by up to 0.1 Å outwards and 0.5 Å inwards, and two Se have formed a bond of 2.44 Å. At a charge of 0, its 4 nearest Se (at first 2.29 Å away) move by 0.1 to 0.4 Å inwards, and 4 atoms have between them formed 2 Se–Se bonds of 2.44 Å.", "At a charge of −2 or above, the vacancy's holes can bond the anions around it in many ways. So further starting structures brought those anions together, or moved one towards the empty site. The most promising new structures, if any, were also relaxed in r²SCAN+rVV10, and count where it finds them clearly lower. A still lower one isn't ruled out. That near the conduction-band bottom, and at so high a charge, (−3/−4) may not lie in the gap at all, given the error of the correction for the cell's size.", "The study in r²SCAN has these doubts, which the hybrid hasn't tested. With the Fermi level at the conduction-band bottom, Ga on Si's site and a distant vacancy of Ga together cost 2.7 eV less, so there this vacancy may turn into such a pair.", "In r²SCAN another spin lay about as low at a charge of −2. The hybrid wasn't run with that spin, so such a charge may be more stable than it seems here.", "The charge −2 is stable by only 0.06 eV, which is within this method's error, so it may not be stable at all. HSE06 often makes so wide a gap too narrow, by a few tenths of an eV or, in the widest, by over 2 eV, so levels may lie further from one edge or both than is given, and one just inside the true gap may be missed."], "on_the_method": {"known_error": "This sort of defect wasn't checked systematically, but donors' levels deeper than 0.1 eV were 0.3 eV from measured ones on average, and anion vacancies' 0.5 eV."}}, "run_times": {"this_property": ["Our DFT code, r²SCAN single point, 2 runs (7 atoms): 9 s (4×4×4 k-mesh) and 13 s (245 k-points) on 4 vCPUs (AMD EPYC).", "Our DFT code, r²SCAN single point with band energies, 2 runs (7 atoms, 4×4×4 k-mesh): 8 s (bands at 13 k-points) and 14 s (bands at 63 k-points) on 4 vCPUs (AMD EPYC).", "Our DFT code, HSE06 single point with band energies (7 atoms, 4×4×4 k-mesh, bands at 3 k-points): 2.2 min on 16 vCPUs (Intel Xeon).", "Our DFT code, r²SCAN single point with band energies (7 atoms, 5×5×5 k-mesh, bands at 4 k-points): 14 s on 4 vCPUs (Intel Xeon).", "Our DFT code, r²SCAN DFPT Γ-point phonons, permittivity and Born charges with their ground state (7 atoms, 5×5×5 k-mesh, further k-points of its own for the field's response): 51 s on 16 vCPUs (Intel Xeon).", "pydefect, finite-size charge corrections, 74 runs: 2 to 4 s each on 4 vCPUs, summing to 3.0 min.", "Its runs, timed or not, include those on the perfect crystal, and the semilocal search for the defect's structures."]}}